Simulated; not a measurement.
{"formula": "K2NiMnS4", "space_group": "Fddd", "property": "altermagnetism and spin splitting", "method": {"name": "r²SCAN", "program": "dft", "known_error": "Its classing of a given order agreed with a second analysis for all 137 antiferromagnets in our tests, so it is as sure as the calculated order and structure."}, "notes": ["The remaining notes are on the crystal's structure and ground state.", "Without a U, r²SCAN can turn an insulating sulfide or selenide with moments into a metal, as r²SCAN did GaV₄S₈ in our tests, though most such metals had no gap in HSE06 either.", "r²SCAN can give a metal moments that are too large, or that the real one lacks, and can choose the wrong order."], "structure": {"origin_choice": 2, "cell": {"a": 5.393, "b": 12.778, "c": 22.633}, "sites": [["K", "16g", 0.125, 0.125, 0.304], ["Ni", "8a", 0.125, 0.125, 0.125], ["Mn", "8b", 0.125, 0.125, 0.625], ["S", "32h", 0.123, 0.2787, 0.8212]], "relaxed_in": "r²SCAN", "starting_structure": "a calculated one from the Alexandria database"}, "values": {"is_altermagnet": false, "largest_spin_moment_within_a_sphere_μB": 2.75}, "ground_state": {"method": "r²SCAN", "program": "dft", "energy_above_hull_meV_per_atom": 53, "magnetic_order": "antiferromagnetic"}, "notes_on_the_results": {"notes": ["In the calculated order, spins are opposed in all of the Mn–Ni pairs at 2.70 Å. The real crystal's pattern can be another.", "It isn't an altermagnet, since an inversion takes one spin's atoms to the other's, which makes the two spins' bands the same at every k-point. None of the orders that were searched is one."]}}